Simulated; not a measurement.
{"formula": "Ba5Sr5Bi6", "space_group": "Amm2", "property": "band gap", "method": {"name": "HSE06, without phonons or spin–orbit coupling", "program": "dft", "known_error": "In our tests HSE06 closed several narrow gaps, of up to 0.3 eV, and an optical one of 0.75 eV. A zero can also be false where the real crystal has a lower symmetry."}, "caution": "The crystal's structure or ground state is in some doubt; see the notes after the results.", "structure": {"cell": {"a": 7.6, "b": 17.185, "c": 9.991}, "sites": [["Ba", "2a", 0, 0, 0], ["Ba", "4d", 0, 0.1254, 0.3805], ["Ba", "4e", 0.5, 0.1263, 0.1275], ["Sr", "2b", 0.5, 0, 0.511], ["Sr", "8f", 0.25, 0.1664, 0.7525], ["Bi", "2a", 0, 0, 0.6487], ["Bi", "2b", 0.5, 0, 0.8554], ["Bi", "4d", 0, 0.1974, 0.057], ["Bi", "4e", 0.5, 0.193, 0.4531]], "relaxed_in": "r²SCAN+rVV10", "starting_structure": "a calculated one from the Alexandria database"}, "values": {"band_gap_eV": 0.0}, "ground_state": {"method": "r²SCAN+rVV10", "program": "dft", "energy_above_hull_meV_per_atom": 9, "band_gap_eV": 0.0, "band_gap_with_spin_orbit_eV": 0.0, "magnetic_order": "ferromagnetic"}, "notes_on_the_results": {"notes": ["The bands touch, cross or nearly do, so any gap is under 0.05 eV.", "The band edges aren't followed once the gap has closed, so how far the bands overlap or have crossed is unknown.", "It isn't counted as a half-metal in HSE06: the majority spin has a gap of 0.34 eV, but the Fermi level lies at or beyond its lower edge.", "The remaining notes are on the crystal's structure and ground state.", "DFT often gives a metal weak moments that the real one lacks, so this one's may not be real.", "The ground state's bands, in r²SCAN+rVV10, touch or overlap only slightly, and that functional can close a real gap."]}, "run_times": {"this_property": ["HSE06 single point with band energies (16 atoms, 3×3×3 k-mesh, bands at 6 k-points, spin-polarised): 83 s on 32 vCPUs (AMD EPYC)."]}}